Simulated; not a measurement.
{"material": "amorphous Ge₃₅As₃₀Se₃₅", "nominal_atomic_percent": {"As": 30.0, "Ge": 35.0, "Se": 35.0}, "how_its_cells_were_made": "A learned potential (a NEP) cooled 6 melts of about 100 atoms (starting temperature 1200 K) at 0.7 K/ps, under 0.3 GPa, and another, PET-MAD, annealed them. VASP, in r²SCAN+rVV10 without spin, then relaxed each glass's atoms and volume at 0 K. The melts were cooled under a load, which was chosen to bring six trial glasses near their measured densities. So fast a quench leaves more disorder than a real glass has, and the composition may really crystallise or unmix.", "cell": "Number 3 of 6. One cell's values scatter about the glass's.", "atoms_in_the_cell": {"As": 30, "Ge": 35, "Se": 35}, "structure": {"method": "A learned potential's quench, last relaxed in r²SCAN+rVV10 by our DFT code.", "cubic_cell_side_angstrom": 13.808, "positions_angstrom": {"As": [[10.05, 3.73, 5.46], [8.71, 13.5, 9.31], [3.57, 9.12, 9.96], [13.69, 9.85, 9.01], [9.52, 2.02, 7.16], [9.99, 9.62, 4.69], [1.1, 8.05, 12.33], [13.4, 9.27, 2.97], [12.09, 6.13, 4.66], [5.75, 12.88, 11.29], [11.82, 1.08, 7.31], [10.45, 2.1, 3.59], [3.56, 7.51, 11.88], [12.02, 8.32, 9.99], [5.62, 12.66, 1.81], [6.42, 7.0, 2.56], [1.47, 10.08, 10.94], [4.14, 12.93, 3.79], [13.18, 2.63, 6.0], [13.01, 7.62, 6.4], [11.09, 7.25, 7.91], [10.07, 1.35, 10.6], [6.88, 1.01, 1.91], [13.3, 0.07, 10.57], [9.65, 3.38, 9.22], [0.05, 6.67, 10.46], [10.35, 7.51, 3.47], [10.35, 12.04, 8.18], [7.39, 12.14, 13.04], [12.88, 1.57, 3.79]], "Ge": [[5.59, 12.26, 5.73], [8.0, 6.48, 0.72], [13.72, 6.8, 2.87], [1.86, 13.11, 10.68], [8.21, 6.57, 4.21], [4.67, 5.6, 8.87], [12.35, 9.68, 5.2], [7.96, 10.82, 7.83], [2.81, 0.35, 7.68], [2.42, 6.43, 2.54], [5.16, 4.43, 1.27], [1.55, 3.43, 9.15], [8.79, 11.82, 11.1], [5.29, 2.11, 0.21], [12.48, 4.09, 1.04], [7.93, 5.71, 8.39], [3.61, 12.86, 12.49], [6.63, 9.16, 1.28], [1.79, 10.02, 3.58], [6.46, 1.56, 5.6], [5.46, 10.42, 11.05], [10.98, 12.96, 5.87], [8.54, 0.31, 0.26], [10.97, 0.42, 0.94], [12.3, 11.81, 9.67], [4.91, 9.3, 13.18], [12.07, 5.08, 11.25], [1.85, 5.45, 5.93], [4.38, 8.34, 5.54], [13.18, 11.55, 1.9], [12.09, 13.18, 12.67], [8.42, 2.01, 12.34], [1.72, 1.6, 5.68], [9.37, 8.89, 6.97], [8.75, 4.52, 13.15]], "Se": [[2.25, 9.66, 5.82], [3.19, 0.93, 0.05], [2.88, 3.41, 6.97], [7.88, 4.21, 4.43], [10.9, 12.07, 2.12], [7.52, 7.4, 6.35], [11.97, 4.0, 9.11], [5.27, 0.15, 7.44], [0.33, 3.2, 2.48], [2.98, 1.43, 9.86], [6.3, 7.03, 9.78], [6.13, 4.09, 7.84], [10.33, 3.95, 2.06], [8.62, 8.67, 13.8], [5.47, 10.26, 7.03], [3.29, 8.69, 2.27], [7.75, 9.8, 10.18], [12.47, 3.16, 12.66], [7.7, 13.19, 5.18], [12.78, 6.41, 0.72], [1.37, 12.32, 3.05], [2.28, 12.0, 8.58], [6.17, 2.18, 11.7], [10.99, 11.09, 11.73], [3.21, 10.9, 13.78], [13.12, 11.72, 6.05], [4.45, 1.44, 4.03], [7.04, 10.99, 2.81], [3.17, 4.79, 10.49], [2.9, 5.26, 0.54], [6.37, 5.38, 12.97], [0.1, 11.88, 13.5], [3.23, 7.0, 7.49], [9.89, 6.04, 11.59], [3.61, 5.29, 4.22]]}}, "density": {"method": "The volume that VASP's r²SCAN+rVV10 gave after the learned potential's quench.", "known_error": "It was about 4% under the measured density in 32 chalcogenide glasses and films.", "g_per_cm3": 4.76}, "thermal_conductivity": {"method": "Calculated by the harmonic theory of Allen and Feldman, in r²SCAN+rVV10 without spin, by our plane-wave PAW DFT code. That relaxed the cell's atoms again at its volume, to 0.003 eV/Å, and found its force constants by perturbation theory, at 300 eV and Γ. They were interpolated to 4×4×4 wavevectors, with the long-ranged forces of the Born charges. A mode's diffusivity sums its couplings to the others by the heat flux, and we gave that sum's delta function a Gaussian's standard deviation of 0.45 meV, which is four spacings of the lower half of the modes. The modes have Bose–Einstein statistics, and the structure is frozen at every temperature. Anharmonicity, the long free paths of sound waves, any electrons' heat and a film's interfaces are left out.", "known_error": "It usually reads low, and it failed its check on changes. For about 35 chalcogenide glasses and films at room temperature, it gave a median of about 0.75 of the measured value, and 0.6 to 1.15 for eight in ten. Most bulk selenides read about 0.7, as did Ge₂Sb₂Te₅, the best-measured film, while one laboratory's films and two Te-rich glasses mostly read high. It followed the changes among bulk Ge–Ga–Se glasses, but among like tellurides it did worse than assuming none. Other temperatures are unchecked, and many such glasses soften or crystallise below 600 K.", "at_300_k_w_per_m_k": 0.191, "along_x_y_and_z_at_300_k_w_per_m_k": [0.191, 0.195, 0.186], "by_temperature_w_per_m_k": {"100 K": 0.169, "150 K": 0.181, "200 K": 0.187, "250 K": 0.189, "300 K": 0.191, "400 K": 0.192, "500 K": 0.193, "600 K": 0.193}}, "dielectric_response": {"method": "Perturbation theory in r²SCAN+rVV10 by our DFT code, on one shifted k-point, with the ions' part from the harmonic modes at Γ. One soft mode can dominate that part in a cell.", "known_error": "These weren't checked against measurements, and defect levels in a quenched cell's gap can inflate them. In 99 chalcogenide cells the electronic constant was a median 6% above that of a method in VASP, and the static one 9%. In this cell, the program warned that the k-points may be too few for this response.", "electronic_dielectric_constant": 12.3, "static_dielectric_constant": 16.8, "mean_born_charges_e": {"As": -0.13, "Ge": 1.94, "Se": -1.83}}, "run_times": ["r²SCAN+rVV10 relaxation, perturbation theory with a field and Allen–Feldman sums in our DFT code (100 atoms): 1,139 s on 16 vCPUs (AMD EPYC)."]}